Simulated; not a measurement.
{"formula": "Ta2O5", "space_group": "C2/c", "property": "point defect", "of": {"defect": "Gd on Ta's site"}, "method": {"name": "HSE06 supercell at one k-point, with the atoms relaxed from where r²SCAN left them after a search in PBEsol, and corrected for its size, with r²SCAN's changes of energy in a larger supercell of 168 atoms, with the 4f electrons of Gd held in the core, as many as Gd³⁺ has", "program": "VASP 6.6.1, with our DFT code for the band gap and the permittivities, and pydefect 0.10.1 for the correction", "known_error": "This sort of defect wasn't checked systematically, but donors' levels deeper than 0.1 eV were 0.3 eV from measured ones on average, and anion vacancies' 0.5 eV; any level at which the 4f shell of Gd gains or loses an electron is missing, and so is any charge that needs one; it binds localised holes less deeply than our study in r²SCAN, by up to 2 eV in the widest gaps; those tests had no larger supercell and no relaxation in the hybrid. This method failed a later check on impurities of many sorts, though it would have passed without the cases in Ge. It missed 11 of 52 measured levels, and we allowed at most a fifth. With each missed one put at a band edge, it was off by 17% of the gap on average, and a guess of mid-gap by 24%. That leaves out 54 more, which it hadn't settled or hadn't been run for. Of the 33 in hosts other than Ge it missed 2, and was off by 9%, against that guess's 24%."}, "notes": ["Charges from 0 to −2 were calculated, in a supercell of 70 atoms whose images lie 9.7 Å apart. There, at one mean-value k-point, away from Γ, VASP relaxed 28 defect structures with PBEsol, and then, with r²SCAN, the best at each charge that the defect held. A relaxation stops, often at its first step in the second functional, once it is predicted to gain under 4 meV more in the first or 8 meV in the second, and that gain is counted. One that runs out of steps may have up to 50 meV left. The size correction (after Kumagai and Oba) uses a static permittivity of 20 to 47 by axis.", "This Gd has no valence electron left to give once the defect's charge is −2, so at 0 the further holes are on the host's atoms. Only the nearest neighbours are listed, so longer bonds may be left out.", "The remaining notes are on the crystal's structure and ground state.", "In a wide-gap oxide of Ti, V, Nb, Ta, Mo or W, the gap in r²SCAN is typically 0 to 15% below the measured edge of absorption, by our tests."], "caution": "Some of these results are doubtful; see the notes after them.", "values": {"host_band_gap_eV": 4.7, "stable_charges": [0, -1, -2], "further_charges_may_be_stable": true, "transition_levels": [{"charges": "0/-1", "above_valence_band_eV": 1.16, "below_conduction_band_eV": 3.54}, {"charges": "-1/-2", "above_valence_band_eV": 1.18, "below_conduction_band_eV": 3.52}], "capture_of_a_carrier": {"charge_before": -1, "captures": "electron", "zero_phonon_line_eV": 3.52, "relaxation_energy_eV": 1.61, "mean_phonon_energy_meV": 51, "huang_rhys_factor": 31.3, "classical_barrier_to_nonradiative_capture_eV": 0.57, "emission_peak_if_radiative_eV": 1.91, "emission_width_at_300_K_eV": 0.78}}, "structure": {"cell": {"a": 12.82, "b": 4.867, "c": 5.534, "beta": 103.83}, "sites": [["Ta", "8f", 0.1403, 0.2463, 0.2653], ["O", "4e", 0, 0.1032, 0.25], ["O", "8f", 0.1103, 0.4452, 0.975], ["O", "8f", 0.2049, 0.0707, 0.6276]], "relaxed_in": "r²SCAN", "starting_structure": "a calculated one from the Open Quantum Materials Database"}, "ground_state": {"method": "r²SCAN", "program": "our DFT code", "energy_above_hull_meV_per_atom": 0, "magnetic_order": "none"}, "notes_on_the_results": {"notes": ["VASP then relaxed the perfect cell and three of the defect's structures in HSE06, on the same lattice. The perfect cell's atoms moved by up to 0.04 Å, which gained 0.08 eV, and the defect's structures were given the same moves beforehand. The valence-band top is the perfect cell's highest level, moved by r²SCAN's step from its k-point to the true top. The gap of 4.70 eV is HSE06's by our DFT code on r²SCAN's structure, plus the 0.01 eV by which relaxing widened it at the cell's k-point. These values leave out spin–orbit coupling, which narrows the ground state's gap by 0.04 eV.", "With r²SCAN, VASP also relaxed the states that are stable or nearly so in a larger supercell, of 168 atoms whose images lie 12.8 Å apart, and corrected them likewise. That changed their energies by +0.04 eV at 0, −0.03 eV at −1 and +0.04 eV at −2. HSE06 wasn't run in that cell, and its energies at those charges are given the same changes.", "As the Fermi level rises through the gap, the defect's charge goes from 0 to −1, then −2. (0/−1) lies 1.16 eV above the valence-band top and 3.54 eV below the conduction-band bottom. (−1/−2) lies 1.18 eV above the valence-band top and 3.52 eV below the conduction-band bottom. No positive state was found to be stable in the gap.", "Counting from the valence-band top, the study from r²SCAN's energies, in HSE06's gap of 4.69 eV on r²SCAN's structure, has (0/−1) unsettled at 0.92 eV; (−1/−2) at 1.18 eV. That study's energy at a charge of −1 isn't plain r²SCAN's, whose self-interaction tends to spread a carrier. The trapped hole's energy is taken from its orbital, as calculated in the same structure without that carrier.", "At a charge of −2, it has 6 O at 2.11 to 2.38 Å, where Ta had 6 O at 1.83 to 2.15 Å. At a charge of −1, with one unpaired electron and 77% of the atoms' spin on one O, it has 6 O at 2.12 to 2.38 Å, where Ta had 6 O at 1.83 to 2.15 Å. At a charge of 0, it has 6 O at 2.09 to 2.43 Å, where Ta had 6 O at 1.83 to 2.15 Å, and lies 0.4 Å off the site, and one O atom has moved 0.8 Å off its site, and two O have formed a bond of 1.47 Å.", "The defect's own relaxation in HSE06 gained 0.02 eV at 0, 0.02 eV at −1 and 0.01 eV at −2. With self-interaction taken out, the study in r²SCAN traps a hole 1.18 eV from the valence-band top, at a charge of −1. Methods can differ by half an eV or more on such a carrier, even on one structure.", "At a charge of −1 the defect can capture an electron from the conduction-band bottom, which frees 3.52 eV. The atoms then move, by 3.6 amu^½ Å in mass-weighted distance, and give 1.61 eV to phonons, so the emission peaks at 1.91 eV. Of that relaxation, 0.35 eV is the correction for the cell's size, mostly for the ions' polarisation beyond it. The motion and its forces are only those within the cell. By the forces that set off that motion, the phonons' mean energy is 51 meV, and so the Huang–Rhys factor is 31. That makes the band 0.68 eV wide at half its height in the cold, and 0.78 eV at 300 K. The two states' parabolas cross 0.57 eV up, which is the classical barrier to capture without light. Any error in HSE06's gap passes into these energies. Stiff modes rule the phonons' mean energy, so the Huang–Rhys factor is a lower bound. This isn't the light of a transition within Gd's own d or f shells, which wasn't calculated. In our one test, HSE06 put the emission of C in GaN 0.6 eV too low.", "The 4f electrons of Gd are held in the core, so any band edge, level or trapping that they would bring is left out. No run was made at a positive charge, since the search stops where PBEsol shows no level of the defect's own for more holes, so such a state isn't ruled out.", "The charge −1 is stable by only 0.01 eV, which is within this method's error, so it may not be stable at all. In such a compound of Ta, HSE06's gap may be too wide as well as too narrow, and the levels' depths err with it.", "The functionals r²SCAN, HSE06 and DD-RSH-CAM agree that this defect can turn negative (an acceptor level), and that it is stable at a charge of 0, −1 and −2. A level counts here however deep it is, and needn't dope the crystal. Further charges may be stable in each. Of the levels that can be compared, (−1/−2) differs most: r²SCAN, HSE06 and DD-RSH-CAM put it 25%, 25% and 37% of the way up their gaps, and differ by 12% of the gap. Levels that aren't settled in r²SCAN are left out of this comparison, and the functionals may differ more on those. These results aren't independent: each hybrid starts from r²SCAN's structures and spins and tries no other charge, and r²SCAN takes HSE06's band edges.", "Across a series of dopants on Ta's site in this crystal, r²SCAN, HSE06 and DD-RSH-CAM mostly agree on the trend of the levels that all three give as values. Among 12 dopants, 37 pairs of those levels have the same charges and lie at least 5% of the gap apart in some functional, and all three put 31 of these pairs in the same order. That leaves out any level that one of them doesn't settle, on which they may agree less. On whether a dopant can turn positive, negative, both or neither anywhere in the gap, they agree for 11 of the 12 whose stable charges all three give."]}, "run_times": {"this_property": ["Our DFT code, r²SCAN single point (14 atoms, 60 k-points): 4 s on 4 vCPUs (AMD EPYC).", "Our DFT code, HSE06 single point with band energies (14 atoms, 36 k-points, bands at 7 k-points): 61 s on 16 vCPUs (AMD EPYC).", "Our DFT code, r²SCAN single point with band energies (14 atoms, 120 k-points, bands at 4 k-points): 8 s on 4 vCPUs (AMD EPYC).", "Our DFT code, r²SCAN DFPT Γ-point phonons, permittivity and Born charges with their ground state (14 atoms, 60 k-points, further k-points of its own for the field's response): 23 s on 16 vCPUs (AMD EPYC).", "pydefect, finite-size charge corrections, 21 runs: 1 to 4 s each on 4 vCPUs (AMD EPYC), summing to 57 s.", "Its runs, timed or not, include those on the perfect crystal, and the semilocal search for the defect's structures."]}}